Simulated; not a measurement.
{"formula": "C11H7ClFN3O", "space_group": "P-1", "property": "refractive index and optical absorption", "method": {"name": "r²SCAN+rVV10 by independent particles, moved to HSE06's gap, without excitons, local fields, phonons or spin–orbit coupling", "program": "dft", "known_error": "In our tests on three crystals of molecules or rare-gas atoms the refractive index was 6 to 9% too high, partly because their relaxed cells are denser than the measured ones."}, "notes": ["Local fields, which are strong in a molecule or a molecular ion, would lower the index most along its bonds, and can halve the birefringence, though they hardly changed a carbonate's.", "The onsets rest on HSE06's gap, which is too narrow in such crystals, and leave out excitons, which lower a real edge and so take back much of that error, or reverse it. In our two tests, that gap lay 0.3 and 0.4 eV above the measured edge of absorption.", "Coordinates of k are in the reciprocal axes of the conventional cell.", "The remaining notes are on the crystal's structure and ground state.", "In a crystal of molecules, the gap in r²SCAN+rVV10 was typically 35 to 45% narrower than by G₀W₀ in our tests."], "values": {"refractive_index_at_long_wavelengths": 1.81, "electronic_permittivity": 3.29, "refractive_index_at_589_nm": 1.87, "refractive_index_at_589_nm_by_polarisation": {"at 35° from b": 1.51, "at 16° from a": 1.9, "at 52° from c": 2.13}, "birefringence_at_long_wavelengths": 0.553, "birefringence_at_589_nm": 0.62, "abbe_number": 21, "onset_of_direct_absorption_at_1_per_μm_eV": 4.25, "onset_above_band_gap_eV": 0.1, "onset_of_direct_absorption_at_10_per_μm_eV": 4.58, "direct_absorption_at_589_nm_per_μm": 0, "efficiency_of_an_ideal_solar_cell_0.5_μm_thick_by_direct_absorption_percent": 0.0}, "structure": {"cell": {"a": 5.526, "b": 8.197, "c": 11.658, "alpha": 103.03, "beta": 93.31, "gamma": 105.1}, "sites": [["C", "2i", 0.037, 0.3752, 0.1545], ["C", "2i", 0.0435, 0.0572, 0.352], ["C", "2i", 0.0439, 0.0777, 0.748], ["C", "2i", 0.0574, 0.5074, 0.2558], ["C", "2i", 0.1465, 0.3519, 0.5732], ["C", "2i", 0.1396, 0.8837, 0.5853], ["C", "2i", 0.1488, 0.4908, 0.6804], ["C", "2i", 0.1895, 0.7542, 0.8807], ["C", "2i", 0.3044, 0.1445, 0.776], ["C", "2i", 0.3761, 0.6223, 0.72], ["C", "2i", 0.3985, 0.7554, 0.8206], ["H", "2i", 0.0851, 0.8692, 0.199], ["H", "2i", 0.193, 0.3717, 0.1031], ["H", "2i", 0.2337, 0.6105, 0.2818], ["H", "2i", 0.243, 0.1123, 0.3823], ["H", "2i", 0.2456, 0.7165, 0.4567], ["H", "2i", 0.4282, 0.1405, 0.1481], ["H", "2i", 0.4667, 0.3807, 0.331], ["O", "2i", 0.3432, 0.3262, 0.5402], ["N", "2i", 0.0877, 0.7445, 0.4859], ["N", "2i", 0.3874, 0.957, 0.6172], ["N", "2i", 0.4697, 0.0887, 0.7124], ["Cl", "2i", 0.4306, 0.3133, 0.9011], ["F", "2i", 0.2061, 0.8846, 0.9774]], "relaxed_in": "r²SCAN+rVV10", "starting_structure": "a measured one from the Crystallography Open Database"}, "ground_state": {"method": "r²SCAN+rVV10", "program": "dft", "energy_above_hull_meV_per_atom": 336, "magnetic_order": "none"}, "notes_on_the_results": {"notes": ["Every transition is moved up by 1.17 eV, which makes the least direct gap 4.23 eV, as in HSE06. The band gap in HSE06 is 4.15 eV, and without phonons nothing is absorbed between the two.", "The transition across r²SCAN+rVV10's least direct gap, at the zone-boundary point k = (0, 0.5, 0), is weak: its Kane energy 2|p|²/m is 0.06 eV, as a mean over polarisations. The first transition at that point whose mean Kane energy is 1 eV or more lies 0.55 eV higher.", "Some polarisation reaches 1 per μm at 4.23 eV, and at 4.48 eV all of them do, a spread of 0.25 eV. The first polarisation lies at 30° from b and the last at 23° from c, 28° apart.", "Up to 11 eV, the mean ε₂, smoothed by 0.1 eV, has 7 peaks, of which the lowest in energy and the most prominent are 4.2 at 4.8 eV, 4.5 at 5.2 eV, 4.3 at 6.5 eV and 1.6 at 7.8 eV.", "The remaining notes are on the crystal's structure and ground state.", "Its volume ends 6% smaller than in the measured structure from which it began. The calculation leaves out thermal and zero-point expansion."]}, "run_times": {"this_property": ["HSE06 single point with band energies (48 atoms, 24 k-points, bands at 4 k-points): 52 s on 32 vCPUs (Intel Xeon).", "r²SCAN+rVV10 single point with independent-particle optics (48 atoms, 40 k-points, 204 bands, k·p interpolation between the k-points): 89 s on 16 vCPUs (Intel Xeon).", "r²SCAN+rVV10 single point with independent-particle optics (48 atoms, 40 k-points, 1 k-point for the optics, 68 empty bands): 43 s on 16 vCPUs (Intel Xeon).", "Together these used 63 vCPU-minutes."]}}